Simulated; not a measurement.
{"series": "On chlorinated monoclinic HfO₂(-111), with 9.2 Cl per nm², one Hf atom takes 3 of an anionic ligand in exchange for the surface's halide", "what_changes": "the ligand", "about": "These values are gathered from the members' own records, and the series may have further members that aren't given here. A pair of members is compared in the methods that have both. The methods disagree on it if two put it in opposite orders, each by more than any stated margin, and it's otherwise too close to tell if one is within that margin. Signs are counted likewise. A percentage is null where the mean size is within the margin. Agreement between methods doesn't show that they're right.", "quantities": [{"quantity": "the energy to take up the last ligand from its acid, in eV", "methods_and_checks": ["A model of a step in thermal atomic layer etching. Materials and reagents are varied systematically, so this pair needn't be a known or workable etch. Each value is the energy of its equation's right side less the left, so a large positive one is a very unfavourable step. What isn't in square brackets is a gas. Each gas is the one written molecule, though some would condense or form dimers, as those of Al and Ga do strongly. Plane-wave PAW DFT, with no zero-point terms. Learned potentials proposed the structures, r²SCAN+rVV10 converged them, and any other method is a single point on those. RPBE has no dispersion term, so can put a state that dispersion binds, as it does a large adsorbed molecule, far too high. This sort missed our check against the temperatures at which chlorosilanes and TiCl₄ begin to etch fluoride powders, which tests only an order. Over 17 cases, the energy of an atom's whole removal from one flat face in r²SCAN+rVV10 put 28 of 38 like pairs (74%) in the measured order, where the mark was 75% and chance gives 50%. Those cases rest on seven slabs, and no other ligand or sort of surface was tested. With two or more ligands on the atom, one search alone can miss a far lower form. "], "members": [{"member": "Br", "note": "[Hf with 2 Br] + HBr → [Hf with 3 Br] + HCl. It starts from a rebuilt surface, 0.76 eV below the prepared one in r²SCAN+rVV10, in which the Hf atom has already come out onto the surface, 3.2 Å from its site, and has 5 Cl and 1 O as neighbours. Some O and Cl have also changed sites. Its own record lists a doubt.", "r²SCAN+rVV10": 0.03, "HSE06-D3(BJ)": -0.02, "rev-vdW-DF2": 0.03, "RPBE": 0.06, "ωB97M-V": 0.03}, {"member": "CF₃COO", "note": "[Hf with 2 CF₃COO] + CF₃COOH → [Hf with 3 CF₃COO] + HCl. It starts from a rebuilt surface, 0.76 eV below the prepared one in r²SCAN+rVV10, in which the Hf atom has already come out onto the surface, 3.2 Å from its site, and has 5 Cl and 1 O as neighbours. Some O and Cl have also changed sites. With 2 CF₃COO, 1 of the surface's own O has changed site. That state's energy includes this, on which the methods can differ much. With 2 CF₃COO, the Hf atom has moved 4.0 Å from its place in the rebuilt surface. With 3 CF₃COO, 1 of the surface's own O has changed site. That state's energy includes this, on which the methods can differ much. With 3 CF₃COO, the Hf atom has moved 4.2 Å from its place in the rebuilt surface. Its own record lists a doubt.", "r²SCAN+rVV10": -0.24, "RPBE": -0.08, "ωB97M-V": -0.23}, {"member": "CH₃", "note": "[Hf with 2 CH₃] + CH₄ → [Hf with 3 CH₃] + HCl. It starts from a rebuilt surface, 0.76 eV below the prepared one in r²SCAN+rVV10, in which the Hf atom has already come out onto the surface, 3.2 Å from its site, and has 5 Cl and 1 O as neighbours. Some O and Cl have also changed sites. With 2 CH₃, a form with a ligand on a neighbouring atom may lie lower. With 3 CH₃, a form with a ligand on a neighbouring atom may lie lower. Its own record lists a doubt.", "r²SCAN+rVV10": 2.53, "HSE06-D3(BJ)": 2.48, "rev-vdW-DF2": 2.42, "RPBE": 2.38, "ωB97M-V": 2.51}, {"member": "CH₃COO", "note": "[Hf with 2 CH₃COO] + CH₃COOH → [Hf with 3 CH₃COO] + HCl. It starts from a rebuilt surface, 0.76 eV below the prepared one in r²SCAN+rVV10, in which the Hf atom has already come out onto the surface, 3.2 Å from its site, and has 5 Cl and 1 O as neighbours. Some O and Cl have also changed sites. With 2 CH₃COO, 1 of the surface's own O has changed site. That state's energy includes this, on which the methods can differ much. With 2 CH₃COO, the Hf atom has moved 4.1 Å from its place in the rebuilt surface. With 3 CH₃COO, 1 of the surface's own O has changed site. That state's energy includes this, on which the methods can differ much. With 3 CH₃COO, the Hf atom has moved 4.1 Å from its place in the rebuilt surface. Its own record lists a doubt.", "r²SCAN+rVV10": -0.51, "rev-vdW-DF2": -0.33, "RPBE": 0.42, "ωB97M-V": -0.63}, {"member": "C₂H₅", "note": "[Hf with 2 C₂H₅] + C₂H₆ → [Hf with 3 C₂H₅] + HCl. It starts from a rebuilt surface, 0.76 eV below the prepared one in r²SCAN+rVV10, in which the Hf atom has already come out onto the surface, 3.2 Å from its site, and has 5 Cl and 1 O as neighbours. Some O and Cl have also changed sites. With 2 C₂H₅, a form with a ligand on a neighbouring atom may lie lower. Its own record lists a doubt.", "r²SCAN+rVV10": 2.53, "HSE06-D3(BJ)": 2.48, "rev-vdW-DF2": 2.44, "RPBE": 2.78, "ωB97M-V": 2.48}, {"member": "H", "note": "[Hf with 2 H] + H₂ → [Hf with 3 H] + HCl. It starts from a rebuilt surface, 0.76 eV below the prepared one in r²SCAN+rVV10, in which the Hf atom has already come out onto the surface, 3.2 Å from its site, and has 5 Cl and 1 O as neighbours. Some O and Cl have also changed sites. With 2 H, a form with a ligand on a neighbouring atom may lie lower. With 2 H, 1 H lies under the surface, and no way there was calculated. So that state's energy isn't that of binding on top. With 2 H, 1 of the surface's own O has changed site. That state's energy includes this, on which the methods can differ much. With 2 H, the Hf atom has sunk back towards the slab, which undoes part of the rebuilding. With 3 H, a form with a ligand on a neighbouring atom may lie lower. With 3 H, 3 H lie under the surface, and no way there was calculated. So that state's energy isn't that of binding on top. With 3 H, 1 of the surface's own O has changed site. That state's energy includes this, on which the methods can differ much. With 3 H, the Hf atom has sunk back towards the slab, which undoes part of the rebuilding. Its own record lists a doubt.", "r²SCAN+rVV10": 0.85, "HSE06-D3(BJ)": 0.79, "rev-vdW-DF2": 0.73, "RPBE": 0.03}, {"member": "HCOO", "note": "[Hf with 2 HCOO] + HCOOH → [Hf with 3 HCOO] + HCl. It starts from a rebuilt surface, 0.76 eV below the prepared one in r²SCAN+rVV10, in which the Hf atom has already come out onto the surface, 3.2 Å from its site, and has 5 Cl and 1 O as neighbours. Some O and Cl have also changed sites. With 2 HCOO, 1 of the surface's own O has changed site. That state's energy includes this, on which the methods can differ much. With 2 HCOO, the Hf atom has moved 4.1 Å from its place in the rebuilt surface. With 3 HCOO, 1 of the surface's own O has changed site. That state's energy includes this, on which the methods can differ much. With 3 HCOO, the Hf atom has moved 4.0 Å from its place in the rebuilt surface. Its own record lists a doubt.", "HSE06-D3(BJ)": -0.31, "rev-vdW-DF2": -0.36, "ωB97M-V": -0.58}, {"member": "I", "note": "[Hf with 2 I] + HI → [Hf with 3 I] + HCl. It starts from a rebuilt surface, 0.76 eV below the prepared one in r²SCAN+rVV10, in which the Hf atom has already come out onto the surface, 3.2 Å from its site, and has 5 Cl and 1 O as neighbours. Some O and Cl have also changed sites. Its own record lists a doubt.", "r²SCAN+rVV10": 0.21, "HSE06-D3(BJ)": 0.07, "rev-vdW-DF2": 0.2, "ωB97M-V": 0.21}, {"member": "Me₂amd", "note": "[Hf with 2 Me₂amd] + H(Me₂amd) → [Hf with 3 Me₂amd] + HCl. It starts from a rebuilt surface, 0.76 eV below the prepared one in r²SCAN+rVV10, in which the Hf atom has already come out onto the surface, 3.2 Å from its site, and has 5 Cl and 1 O as neighbours. Some O and Cl have also changed sites. With 2 Me₂amd, 1 of the surface's own Cl has gone to a new site, and that state's energy includes this, on which the methods can differ much. With 3 Me₂amd, 1 of the surface's own O has changed site. That state's energy includes this, on which the methods can differ much. With 3 Me₂amd, the Hf atom has moved 4.5 Å from its place in the rebuilt surface, and is already partly removed. Me₂amd is N,N'-dimethylacetamidinate. Its own record lists a doubt.", "r²SCAN+rVV10": 0.69, "HSE06-D3(BJ)": 0.7, "rev-vdW-DF2": 0.51, "ωB97M-V": 0.77}, {"member": "NH₂", "note": "No reliable value was found."}, {"member": "NMe₂", "note": "[Hf with 2 NMe₂] + HNMe₂ → [Hf with 3 NMe₂] + HCl. It starts from a rebuilt surface, 0.76 eV below the prepared one in r²SCAN+rVV10, in which the Hf atom has already come out onto the surface, 3.2 Å from its site, and has 5 Cl and 1 O as neighbours. Some O and Cl have also changed sites. NMe₂ is dimethylamide. Its own record lists a doubt.", "r²SCAN+rVV10": 1.19, "HSE06-D3(BJ)": 1.18, "rev-vdW-DF2": 1.16}, {"member": "OCH₃", "note": "[Hf with 2 OCH₃] + CH₃OH → [Hf with 3 OCH₃] + HCl. It starts from a rebuilt surface, 0.76 eV below the prepared one in r²SCAN+rVV10, in which the Hf atom has already come out onto the surface, 3.2 Å from its site, and has 5 Cl and 1 O as neighbours. Some O and Cl have also changed sites. With 2 OCH₃, 1 of the surface's own O has changed site. That state's energy includes this, on which the methods can differ much. With 2 OCH₃, the Hf atom has moved 4.6 Å from its place in the rebuilt surface. With 3 OCH₃, 1 of the surface's own O has changed site. That state's energy includes this, on which the methods can differ much. With 3 OCH₃, the Hf atom has moved 4.2 Å from its place in the rebuilt surface. Its own record lists a doubt.", "r²SCAN+rVV10": -0.03, "HSE06-D3(BJ)": 0.07, "rev-vdW-DF2": 0.0, "RPBE": 0.31, "ωB97M-V": -0.04}, {"member": "OH", "note": "[Hf with 2 OH] + H₂O → [Hf with 3 OH] + HCl. It starts from a rebuilt surface, 0.76 eV below the prepared one in r²SCAN+rVV10, in which the Hf atom has already come out onto the surface, 3.2 Å from its site, and has 5 Cl and 1 O as neighbours. Some O and Cl have also changed sites. With 2 OH, 1 OH lies under the surface, and no way there was calculated. So that state's energy isn't that of binding on top. With 2 OH, 1 of the surface's own O has changed site. That state's energy includes this, on which the methods can differ much. With 2 OH, the Hf atom has sunk back towards the slab, which undoes part of the rebuilding. With 3 OH, 1 OH lies under the surface, and no way there was calculated. So that state's energy isn't that of binding on top. With 3 OH, 1 of the surface's own O has changed site. That state's energy includes this, on which the methods can differ much. With 3 OH, the Hf atom has sunk back towards the slab, which undoes part of the rebuilding. By a learned potential, the surface with 2 OH on its Hf atom and 2 Cl fewer is metastable by about 0.2 eV. Its own record lists a doubt.", "r²SCAN+rVV10": -1.07, "HSE06-D3(BJ)": -0.89, "rev-vdW-DF2": -1.03, "ωB97M-V": -1.14}, {"member": "OiPr", "note": "[Hf with 2 OiPr] + iPrOH → [Hf with 3 OiPr] + HCl. It starts from a rebuilt surface, 0.76 eV below the prepared one in r²SCAN+rVV10, in which the Hf atom has already come out onto the surface, 3.2 Å from its site, and has 5 Cl and 1 O as neighbours. Some O and Cl have also changed sites. OiPr is isopropoxide. Its own record lists a doubt.", "r²SCAN+rVV10": 0.07, "HSE06-D3(BJ)": 0.1, "rev-vdW-DF2": 0.03, "RPBE": 0.33, "ωB97M-V": 0.05}, {"member": "SCH₃", "note": "[Hf with 2 SCH₃] + CH₃SH → [Hf with 3 SCH₃] + HCl. It starts from a rebuilt surface, 0.76 eV below the prepared one in r²SCAN+rVV10, in which the Hf atom has already come out onto the surface, 3.2 Å from its site, and has 5 Cl and 1 O as neighbours. Some O and Cl have also changed sites. With 2 SCH₃, 1 of the surface's own O has changed site. That state's energy includes this, on which the methods can differ much. With 2 SCH₃, the Hf atom has moved 3.3 Å from its place in the rebuilt surface. With 3 SCH₃, 1 of the surface's own O has changed site. That state's energy includes this, on which the methods can differ much. With 3 SCH₃, the Hf atom has moved 3.3 Å from its place in the rebuilt surface. With 3 SCH₃, a ligand is mainly bonded to a neighbouring Hf atom. Its own record lists a doubt.", "HSE06-D3(BJ)": 0.2, "rev-vdW-DF2": 0.28, "RPBE": 0.59}, {"member": "acac", "note": "[Hf with 2 acac] + Hacac → [Hf with 3 acac] + HCl. It starts from a rebuilt surface, 0.76 eV below the prepared one in r²SCAN+rVV10, in which the Hf atom has already come out onto the surface, 3.2 Å from its site, and has 5 Cl and 1 O as neighbours. Some O and Cl have also changed sites. With 2 acac, 1 of the surface's own O has changed site. That state's energy includes this, on which the methods can differ much. With 2 acac, the Hf atom has moved 2.2 Å from its place in the rebuilt surface. With 3 acac, 1 of the surface's own O has changed site. That state's energy includes this, on which the methods can differ much. With 3 acac, the Hf atom has moved 2.1 Å from its place in the rebuilt surface. acac is acetylacetonate. Its own record lists a doubt.", "r²SCAN+rVV10": -0.09, "HSE06-D3(BJ)": 0.07}, {"member": "acnac", "note": "[Hf with 2 acnac] + Hacnac → [Hf with 3 acnac] + HCl. It starts from a rebuilt surface, 0.76 eV below the prepared one in r²SCAN+rVV10, in which the Hf atom has already come out onto the surface, 3.2 Å from its site, and has 5 Cl and 1 O as neighbours. Some O and Cl have also changed sites. With 2 acnac, 1 of the surface's own O has changed site. That state's energy includes this, on which the methods can differ much. With 2 acnac, the Hf atom has moved 3.0 Å from its place in the rebuilt surface. With 3 acnac, 1 of the surface's own O has changed site. That state's energy includes this, on which the methods can differ much. With 3 acnac, the Hf atom has moved 2.9 Å from its place in the rebuilt surface. acnac is 4-iminopent-2-en-2-olate. Its own record lists a doubt.", "HSE06-D3(BJ)": 0.39, "rev-vdW-DF2": 0.37, "RPBE": 1.11, "ωB97M-V": 0.23}, {"member": "dmae", "note": "[Hf with 2 dmae] + Hdmae → [Hf with 3 dmae] + HCl. It starts from a rebuilt surface, 0.76 eV below the prepared one in r²SCAN+rVV10, in which the Hf atom has already come out onto the surface, 3.2 Å from its site, and has 5 Cl and 1 O as neighbours. Some O and Cl have also changed sites. dmae is 2-dimethylaminoethoxide. Its own record lists a doubt.", "r²SCAN+rVV10": 0.0, "HSE06-D3(BJ)": 0.04, "rev-vdW-DF2": 0.0, "RPBE": 0.6, "ωB97M-V": -0.07}, {"member": "hfac", "note": "[Hf with 2 hfac] + Hhfac → [Hf with 3 hfac] + HCl. It starts from a rebuilt surface, 0.76 eV below the prepared one in r²SCAN+rVV10, in which the Hf atom has already come out onto the surface, 3.2 Å from its site, and has 5 Cl and 1 O as neighbours. Some O and Cl have also changed sites. With 3 hfac, the Hf atom has moved 2.6 Å from its place in the rebuilt surface, and is already partly removed. hfac is hexafluoroacetylacetonate. By a learned potential, the surface with 3 hfac on its Hf atom and 3 Cl fewer is metastable by about 0.2 eV. Its own record lists a doubt.", "HSE06-D3(BJ)": -0.01, "rev-vdW-DF2": -0.21, "RPBE": 0.05}, {"member": "tfac", "note": "[Hf with 2 tfac] + Htfac → [Hf with 3 tfac] + HCl. It starts from a rebuilt surface, 0.76 eV below the prepared one in r²SCAN+rVV10, in which the Hf atom has already come out onto the surface, 3.2 Å from its site, and has 5 Cl and 1 O as neighbours. Some O and Cl have also changed sites. With 2 tfac, 1 of the surface's own O has changed site. That state's energy includes this, on which the methods can differ much. With 2 tfac, the Hf atom has moved 2.0 Å from its place in the rebuilt surface. With 3 tfac, 1 of the surface's own O has changed site. That state's energy includes this, on which the methods can differ much. With 3 tfac, the Hf atom has moved 2.1 Å from its place in the rebuilt surface. tfac is trifluoroacetylacetonate. Its own record lists a doubt.", "r²SCAN+rVV10": -0.17, "HSE06-D3(BJ)": 0.14, "RPBE": 1.68, "ωB97M-V": -0.21}]}, {"quantity": "the energy for the atom to leave with its ligands, in eV", "methods_and_checks": ["A model of a step in thermal atomic layer etching. Materials and reagents are varied systematically, so this pair needn't be a known or workable etch. Each value is the energy of its equation's right side less the left, so a large positive one is a very unfavourable step. What isn't in square brackets is a gas. Each gas is the one written molecule, though some would condense or form dimers, as those of Al and Ga do strongly. Plane-wave PAW DFT, with no zero-point terms. Learned potentials proposed the structures, r²SCAN+rVV10 converged them, and any other method is a single point on those. RPBE has no dispersion term, so can put a state that dispersion binds, as it does a large adsorbed molecule, far too high. This sort missed our check against the temperatures at which chlorosilanes and TiCl₄ begin to etch fluoride powders, which tests only an order. Over 17 cases, the energy of an atom's whole removal from one flat face in r²SCAN+rVV10 put 28 of 38 like pairs (74%) in the measured order, where the mark was 75% and chance gives 50%. Those cases rest on seven slabs, and no other ligand or sort of surface was tested. With two or more ligands on the atom, one search alone can miss a far lower form. "], "members": [{"member": "Br", "note": "[Hf with 3 Br] → [vacancy] + HfClBr₃. It starts from a rebuilt surface, 0.76 eV below the prepared one in r²SCAN+rVV10, in which the Hf atom has already come out onto the surface, 3.2 Å from its site, and has 5 Cl and 1 O as neighbours. Some O and Cl have also changed sites. Around the vacancy, 1 of the surface's own O has changed site. That state's energy includes this, on which the methods can differ much. Its own record lists a doubt.", "r²SCAN+rVV10": 2.23, "HSE06-D3(BJ)": 2.6, "rev-vdW-DF2": 1.8, "ωB97M-V": 2.5}, {"member": "CF₃COO", "note": "[Hf with 3 CF₃COO] → [vacancy] + HfCl(CF₃COO)₃. It starts from a rebuilt surface, 0.76 eV below the prepared one in r²SCAN+rVV10, in which the Hf atom has already come out onto the surface, 3.2 Å from its site, and has 5 Cl and 1 O as neighbours. Some O and Cl have also changed sites. With 3 CF₃COO, 1 of the surface's own O has changed site. That state's energy includes this, on which the methods can differ much. With 3 CF₃COO, the Hf atom has moved 4.2 Å from its place in the rebuilt surface. Around the vacancy, 1 of the surface's own O has changed site. That state's energy includes this, on which the methods can differ much. Its own record lists a doubt.", "r²SCAN+rVV10": 3.48, "HSE06-D3(BJ)": 3.46, "rev-vdW-DF2": 2.83, "ωB97M-V": 3.73}, {"member": "CH₃", "note": "[Hf with 3 CH₃] → [vacancy] + HfCl(CH₃)₃. It starts from a rebuilt surface, 0.76 eV below the prepared one in r²SCAN+rVV10, in which the Hf atom has already come out onto the surface, 3.2 Å from its site, and has 5 Cl and 1 O as neighbours. Some O and Cl have also changed sites. With 3 CH₃, a form with a ligand on a neighbouring atom may lie lower. Around the vacancy, 1 of the surface's own O has changed site. That state's energy includes this, on which the methods can differ much. Its own record lists a doubt.", "r²SCAN+rVV10": 2.18, "HSE06-D3(BJ)": 2.37, "rev-vdW-DF2": 1.76, "RPBE": -0.08, "ωB97M-V": 2.38}, {"member": "CH₃COO", "note": "[Hf with 3 CH₃COO] → [vacancy] + HfCl(CH₃COO)₃. It starts from a rebuilt surface, 0.76 eV below the prepared one in r²SCAN+rVV10, in which the Hf atom has already come out onto the surface, 3.2 Å from its site, and has 5 Cl and 1 O as neighbours. Some O and Cl have also changed sites. With 3 CH₃COO, 1 of the surface's own O has changed site. That state's energy includes this, on which the methods can differ much. With 3 CH₃COO, the Hf atom has moved 4.1 Å from its place in the rebuilt surface. Around the vacancy, 1 of the surface's own O has changed site. That state's energy includes this, on which the methods can differ much. Its own record lists a doubt.", "r²SCAN+rVV10": 3.72, "HSE06-D3(BJ)": 3.81, "rev-vdW-DF2": 3.1, "RPBE": -0.03, "ωB97M-V": 4.09}, {"member": "C₂H₅", "note": "[Hf with 3 C₂H₅] → [vacancy] + HfCl(C₂H₅)₃. It starts from a rebuilt surface, 0.76 eV below the prepared one in r²SCAN+rVV10, in which the Hf atom has already come out onto the surface, 3.2 Å from its site, and has 5 Cl and 1 O as neighbours. Some O and Cl have also changed sites. Around the vacancy, 1 of the surface's own O has changed site. That state's energy includes this, on which the methods can differ much. Its own record lists a doubt.", "r²SCAN+rVV10": 2.28, "HSE06-D3(BJ)": 2.53, "rev-vdW-DF2": 1.85, "RPBE": -0.4}, {"member": "H", "note": "[Hf with 3 H] → [vacancy] + HfH₃Cl. It starts from a rebuilt surface, 0.76 eV below the prepared one in r²SCAN+rVV10, in which the Hf atom has already come out onto the surface, 3.2 Å from its site, and has 5 Cl and 1 O as neighbours. Some O and Cl have also changed sites. With 3 H, a form with a ligand on a neighbouring atom may lie lower. With 3 H, 3 H lie under the surface, and no way there was calculated. So that state's energy isn't that of binding on top. With 3 H, 1 of the surface's own O has changed site. That state's energy includes this, on which the methods can differ much. With 3 H, the Hf atom has sunk back towards the slab, which undoes part of the rebuilding. Around the vacancy, 1 of the surface's own O has changed site. That state's energy includes this, on which the methods can differ much. Its own record lists a doubt.", "r²SCAN+rVV10": 5.68, "HSE06-D3(BJ)": 5.84, "rev-vdW-DF2": 5.14, "RPBE": 3.56, "ωB97M-V": 5.66}, {"member": "HCOO", "note": "[Hf with 3 HCOO] → [vacancy] + HfCl(HCOO)₃. It starts from a rebuilt surface, 0.76 eV below the prepared one in r²SCAN+rVV10, in which the Hf atom has already come out onto the surface, 3.2 Å from its site, and has 5 Cl and 1 O as neighbours. Some O and Cl have also changed sites. With 3 HCOO, 1 of the surface's own O has changed site. That state's energy includes this, on which the methods can differ much. With 3 HCOO, the Hf atom has moved 4.0 Å from its place in the rebuilt surface. Around the vacancy, 1 of the surface's own O has changed site. That state's energy includes this, on which the methods can differ much. Its own record lists a doubt.", "r²SCAN+rVV10": 4.02, "HSE06-D3(BJ)": 4.05, "rev-vdW-DF2": 3.37, "ωB97M-V": 4.23}, {"member": "I", "note": "[Hf with 3 I] → [vacancy] + HfClI₃. It starts from a rebuilt surface, 0.76 eV below the prepared one in r²SCAN+rVV10, in which the Hf atom has already come out onto the surface, 3.2 Å from its site, and has 5 Cl and 1 O as neighbours. Some O and Cl have also changed sites. Around the vacancy, 1 of the surface's own O has changed site. That state's energy includes this, on which the methods can differ much. Its own record lists a doubt.", "r²SCAN+rVV10": 2.12, "HSE06-D3(BJ)": 2.67, "rev-vdW-DF2": 1.72, "ωB97M-V": 2.47}, {"member": "Me₂amd", "note": "[Hf with 3 Me₂amd] → [vacancy] + HfCl(Me₂amd)₃. It starts from a rebuilt surface, 0.76 eV below the prepared one in r²SCAN+rVV10, in which the Hf atom has already come out onto the surface, 3.2 Å from its site, and has 5 Cl and 1 O as neighbours. Some O and Cl have also changed sites. With 3 Me₂amd, 1 of the surface's own O has changed site. That state's energy includes this, on which the methods can differ much. With 3 Me₂amd, the Hf atom has moved 4.5 Å from its place in the rebuilt surface, and is already partly removed. Around the vacancy, 1 of the surface's own O has changed site. That state's energy includes this, on which the methods can differ much. Its own record lists a doubt.", "r²SCAN+rVV10": 2.02, "HSE06-D3(BJ)": 2.32, "rev-vdW-DF2": 1.71, "ωB97M-V": 2.31}, {"member": "NH₂", "note": "[Hf with 3 NH₂] → [vacancy] + HfCl(NH₂)₃. It starts from a rebuilt surface, 0.76 eV below the prepared one in r²SCAN+rVV10, in which the Hf atom has already come out onto the surface, 3.2 Å from its site, and has 5 Cl and 1 O as neighbours. Some O and Cl have also changed sites. With 3 NH₂, 1 of the surface's own O has changed site. That state's energy includes this, on which the methods can differ much. With 3 NH₂, the Hf atom has moved 4.9 Å from its place in the rebuilt surface. Around the vacancy, 1 of the surface's own O has changed site. That state's energy includes this, on which the methods can differ much. Its own record lists a doubt.", "r²SCAN+rVV10": 3.94, "HSE06-D3(BJ)": 4.08, "rev-vdW-DF2": 3.34, "RPBE": 1.39, "ωB97M-V": 4.03}, {"member": "NMe₂", "note": "[Hf with 3 NMe₂] → [vacancy] + HfCl(NMe₂)₃. It starts from a rebuilt surface, 0.76 eV below the prepared one in r²SCAN+rVV10, in which the Hf atom has already come out onto the surface, 3.2 Å from its site, and has 5 Cl and 1 O as neighbours. Some O and Cl have also changed sites. Around the vacancy, 1 of the surface's own O has changed site. That state's energy includes this, on which the methods can differ much. Its own record lists a doubt.", "r²SCAN+rVV10": 2.2, "HSE06-D3(BJ)": 2.44, "rev-vdW-DF2": 1.71, "ωB97M-V": 2.58}, {"member": "OCH₃", "note": "[Hf with 3 OCH₃] → [vacancy] + HfCl(OCH₃)₃. It starts from a rebuilt surface, 0.76 eV below the prepared one in r²SCAN+rVV10, in which the Hf atom has already come out onto the surface, 3.2 Å from its site, and has 5 Cl and 1 O as neighbours. Some O and Cl have also changed sites. With 3 OCH₃, 1 of the surface's own O has changed site. That state's energy includes this, on which the methods can differ much. With 3 OCH₃, the Hf atom has moved 4.2 Å from its place in the rebuilt surface. Around the vacancy, 1 of the surface's own O has changed site. That state's energy includes this, on which the methods can differ much. Its own record lists a doubt.", "r²SCAN+rVV10": 3.33, "HSE06-D3(BJ)": 3.29, "rev-vdW-DF2": 2.7, "ωB97M-V": 3.46}, {"member": "OH", "note": "[Hf with 3 OH] → [vacancy] + HfCl(OH)₃. It starts from a rebuilt surface, 0.76 eV below the prepared one in r²SCAN+rVV10, in which the Hf atom has already come out onto the surface, 3.2 Å from its site, and has 5 Cl and 1 O as neighbours. Some O and Cl have also changed sites. With 3 OH, 1 OH lies under the surface, and no way there was calculated. So that state's energy isn't that of binding on top. With 3 OH, 1 of the surface's own O has changed site. That state's energy includes this, on which the methods can differ much. With 3 OH, the Hf atom has sunk back towards the slab, which undoes part of the rebuilding. Around the vacancy, 1 of the surface's own O has changed site. That state's energy includes this, on which the methods can differ much. Its own record lists a doubt.", "r²SCAN+rVV10": 4.93, "HSE06-D3(BJ)": 4.86, "rev-vdW-DF2": 4.02, "RPBE": 1.31, "ωB97M-V": 5.11}, {"member": "OiPr", "note": "[Hf with 3 OiPr] → [vacancy] + HfCl(OiPr)₃. It starts from a rebuilt surface, 0.76 eV below the prepared one in r²SCAN+rVV10, in which the Hf atom has already come out onto the surface, 3.2 Å from its site, and has 5 Cl and 1 O as neighbours. Some O and Cl have also changed sites. Around the vacancy, 1 of the surface's own O has changed site. That state's energy includes this, on which the methods can differ much. Its own record lists a doubt.", "r²SCAN+rVV10": 3.21, "HSE06-D3(BJ)": 3.35, "rev-vdW-DF2": 2.65, "ωB97M-V": 3.52}, {"member": "SCH₃", "note": "[Hf with 3 SCH₃] → [vacancy] + HfCl(SCH₃)₃. It starts from a rebuilt surface, 0.76 eV below the prepared one in r²SCAN+rVV10, in which the Hf atom has already come out onto the surface, 3.2 Å from its site, and has 5 Cl and 1 O as neighbours. Some O and Cl have also changed sites. With 3 SCH₃, 1 of the surface's own O has changed site. That state's energy includes this, on which the methods can differ much. With 3 SCH₃, the Hf atom has moved 3.3 Å from its place in the rebuilt surface. With 3 SCH₃, a ligand is mainly bonded to a neighbouring Hf atom. Around the vacancy, 1 of the surface's own O has changed site. That state's energy includes this, on which the methods can differ much. Its own record lists a doubt.", "r²SCAN+rVV10": 3.34, "HSE06-D3(BJ)": 3.91, "rev-vdW-DF2": 2.87, "ωB97M-V": 3.69}, {"member": "acac", "note": "[Hf with 3 acac] → [vacancy] + HfCl(acac)₃. It starts from a rebuilt surface, 0.76 eV below the prepared one in r²SCAN+rVV10, in which the Hf atom has already come out onto the surface, 3.2 Å from its site, and has 5 Cl and 1 O as neighbours. Some O and Cl have also changed sites. With 3 acac, 1 of the surface's own O has changed site. That state's energy includes this, on which the methods can differ much. With 3 acac, the Hf atom has moved 2.1 Å from its place in the rebuilt surface. Around the vacancy, 1 of the surface's own O has changed site. That state's energy includes this, on which the methods can differ much. Its own record lists a doubt.", "r²SCAN+rVV10": 2.16, "HSE06-D3(BJ)": 2.43, "rev-vdW-DF2": 1.55, "ωB97M-V": 2.53}, {"member": "acnac", "note": "[Hf with 3 acnac] → [vacancy] + HfCl(acnac)₃. It starts from a rebuilt surface, 0.76 eV below the prepared one in r²SCAN+rVV10, in which the Hf atom has already come out onto the surface, 3.2 Å from its site, and has 5 Cl and 1 O as neighbours. Some O and Cl have also changed sites. With 3 acnac, 1 of the surface's own O has changed site. That state's energy includes this, on which the methods can differ much. With 3 acnac, the Hf atom has moved 2.9 Å from its place in the rebuilt surface. Around the vacancy, 1 of the surface's own O has changed site. That state's energy includes this, on which the methods can differ much. Its own record lists a doubt.", "r²SCAN+rVV10": 2.3, "HSE06-D3(BJ)": 2.66, "rev-vdW-DF2": 1.77, "RPBE": -1.84, "ωB97M-V": 2.7}, {"member": "dmae", "note": "[Hf with 3 dmae] → [vacancy] + HfCl(dmae)₃. It starts from a rebuilt surface, 0.76 eV below the prepared one in r²SCAN+rVV10, in which the Hf atom has already come out onto the surface, 3.2 Å from its site, and has 5 Cl and 1 O as neighbours. Some O and Cl have also changed sites. Around the vacancy, 1 of the surface's own O has changed site. That state's energy includes this, on which the methods can differ much. Its own record lists a doubt.", "r²SCAN+rVV10": 2.77, "HSE06-D3(BJ)": 3.12, "rev-vdW-DF2": 2.37, "RPBE": 0.07, "ωB97M-V": 3.09}, {"member": "hfac", "note": "[Hf with 3 hfac] → [vacancy] + HfCl(hfac)₃. It starts from a rebuilt surface, 0.76 eV below the prepared one in r²SCAN+rVV10, in which the Hf atom has already come out onto the surface, 3.2 Å from its site, and has 5 Cl and 1 O as neighbours. Some O and Cl have also changed sites. With 3 hfac, the Hf atom has moved 2.6 Å from its place in the rebuilt surface, and is already partly removed. Around the vacancy, 1 of the surface's own O has changed site. That state's energy includes this, on which the methods can differ much. By a learned potential, the surface with 3 hfac on its Hf atom and 3 Cl fewer is metastable by about 0.2 eV. Its own record lists a doubt.", "r²SCAN+rVV10": 2.09, "HSE06-D3(BJ)": 2.03, "rev-vdW-DF2": 1.58, "RPBE": -1.0, "ωB97M-V": 2.26}, {"member": "tfac", "note": "[Hf with 3 tfac] → [vacancy] + HfCl(tfac)₃. It starts from a rebuilt surface, 0.76 eV below the prepared one in r²SCAN+rVV10, in which the Hf atom has already come out onto the surface, 3.2 Å from its site, and has 5 Cl and 1 O as neighbours. Some O and Cl have also changed sites. With 3 tfac, 1 of the surface's own O has changed site. That state's energy includes this, on which the methods can differ much. With 3 tfac, the Hf atom has moved 2.1 Å from its place in the rebuilt surface. Around the vacancy, 1 of the surface's own O has changed site. That state's energy includes this, on which the methods can differ much. Its own record lists a doubt.", "r²SCAN+rVV10": 2.12, "HSE06-D3(BJ)": 2.14, "rev-vdW-DF2": 1.39, "RPBE": -2.86, "ωB97M-V": 2.43}]}, {"quantity": "the energy of the whole removal from this site, in eV", "methods_and_checks": ["A model of a step in thermal atomic layer etching. Materials and reagents are varied systematically, so this pair needn't be a known or workable etch. Each value is the energy of its equation's right side less the left, so a large positive one is a very unfavourable step. What isn't in square brackets is a gas. Each gas is the one written molecule, though some would condense or form dimers, as those of Al and Ga do strongly. Plane-wave PAW DFT, with no zero-point terms. Learned potentials proposed the structures, r²SCAN+rVV10 converged them, and any other method is a single point on those. RPBE has no dispersion term, so can put a state that dispersion binds, as it does a large adsorbed molecule, far too high. This sort missed our check against the temperatures at which chlorosilanes and TiCl₄ begin to etch fluoride powders, which tests only an order. Over 17 cases, the energy of an atom's whole removal from one flat face in r²SCAN+rVV10 put 28 of 38 like pairs (74%) in the measured order, where the mark was 75% and chance gives 50%. Those cases rest on seven slabs, and no other ligand or sort of surface was tested. With two or more ligands on the atom, one search alone can miss a far lower form. "], "members": [{"member": "Br", "note": "[surface] + 3 HBr → [vacancy] + HfClBr₃ + 3 HCl. It starts from a rebuilt surface, 0.76 eV below the prepared one in r²SCAN+rVV10, in which the Hf atom has already come out onto the surface, 3.2 Å from its site, and has 5 Cl and 1 O as neighbours. Some O and Cl have also changed sites. Around the vacancy, 1 of the surface's own O has changed site. That state's energy includes this, on which the methods can differ much. Its own record lists a doubt.", "r²SCAN+rVV10": 2.27, "HSE06-D3(BJ)": 2.46, "RPBE": 0.05, "ωB97M-V": 2.52}, {"member": "CF₃COO", "note": "[surface] + 3 CF₃COOH → [vacancy] + HfCl(CF₃COO)₃ + 3 HCl. It starts from a rebuilt surface, 0.76 eV below the prepared one in r²SCAN+rVV10, in which the Hf atom has already come out onto the surface, 3.2 Å from its site, and has 5 Cl and 1 O as neighbours. Some O and Cl have also changed sites. Around the vacancy, 1 of the surface's own O has changed site. That state's energy includes this, on which the methods can differ much. Its own record lists a doubt.", "r²SCAN+rVV10": 2.2, "HSE06-D3(BJ)": 2.74, "rev-vdW-DF2": 1.93, "ωB97M-V": 2.37}, {"member": "CH₃", "note": "[surface] + 3 CH₄ → [vacancy] + HfCl(CH₃)₃ + 3 HCl. It starts from a rebuilt surface, 0.76 eV below the prepared one in r²SCAN+rVV10, in which the Hf atom has already come out onto the surface, 3.2 Å from its site, and has 5 Cl and 1 O as neighbours. Some O and Cl have also changed sites. Around the vacancy, 1 of the surface's own O has changed site. That state's energy includes this, on which the methods can differ much. Its own record lists a doubt.", "r²SCAN+rVV10": 8.93, "HSE06-D3(BJ)": 9.0, "rev-vdW-DF2": 8.28, "RPBE": 6.37, "ωB97M-V": 8.96}, {"member": "CH₃COO", "note": "[surface] + 3 CH₃COOH → [vacancy] + HfCl(CH₃COO)₃ + 3 HCl. It starts from a rebuilt surface, 0.76 eV below the prepared one in r²SCAN+rVV10, in which the Hf atom has already come out onto the surface, 3.2 Å from its site, and has 5 Cl and 1 O as neighbours. Some O and Cl have also changed sites. Around the vacancy, 1 of the surface's own O has changed site. That state's energy includes this, on which the methods can differ much. Its own record lists a doubt.", "r²SCAN+rVV10": 1.81, "HSE06-D3(BJ)": 2.35, "rev-vdW-DF2": 1.56, "ωB97M-V": 1.97}, {"member": "C₂H₅", "note": "[surface] + 3 C₂H₆ → [vacancy] + HfCl(C₂H₅)₃ + 3 HCl. It starts from a rebuilt surface, 0.76 eV below the prepared one in r²SCAN+rVV10, in which the Hf atom has already come out onto the surface, 3.2 Å from its site, and has 5 Cl and 1 O as neighbours. Some O and Cl have also changed sites. Around the vacancy, 1 of the surface's own O has changed site. That state's energy includes this, on which the methods can differ much. Its own record lists a doubt.", "r²SCAN+rVV10": 9.14, "HSE06-D3(BJ)": 9.26, "rev-vdW-DF2": 8.49, "RPBE": 6.85, "ωB97M-V": 9.23}, {"member": "H", "note": "[surface] + 3 H₂ → [vacancy] + HfH₃Cl + 3 HCl. It starts from a rebuilt surface, 0.76 eV below the prepared one in r²SCAN+rVV10, in which the Hf atom has already come out onto the surface, 3.2 Å from its site, and has 5 Cl and 1 O as neighbours. Some O and Cl have also changed sites. Around the vacancy, 1 of the surface's own O has changed site. That state's energy includes this, on which the methods can differ much. Its own record lists a doubt.", "r²SCAN+rVV10": 8.8, "HSE06-D3(BJ)": 8.64, "rev-vdW-DF2": 8.15, "RPBE": 5.92, "ωB97M-V": 8.57}, {"member": "HCOO", "note": "[surface] + 3 HCOOH → [vacancy] + HfCl(HCOO)₃ + 3 HCl. It starts from a rebuilt surface, 0.76 eV below the prepared one in r²SCAN+rVV10, in which the Hf atom has already come out onto the surface, 3.2 Å from its site, and has 5 Cl and 1 O as neighbours. Some O and Cl have also changed sites. Around the vacancy, 1 of the surface's own O has changed site. That state's energy includes this, on which the methods can differ much. Its own record lists a doubt.", "r²SCAN+rVV10": 2.13, "HSE06-D3(BJ)": 2.68, "rev-vdW-DF2": 1.89, "ωB97M-V": 2.28}, {"member": "I", "note": "[surface] + 3 HI → [vacancy] + HfClI₃ + 3 HCl. It starts from a rebuilt surface, 0.76 eV below the prepared one in r²SCAN+rVV10, in which the Hf atom has already come out onto the surface, 3.2 Å from its site, and has 5 Cl and 1 O as neighbours. Some O and Cl have also changed sites. Around the vacancy, 1 of the surface's own O has changed site. That state's energy includes this, on which the methods can differ much. Its own record lists a doubt.", "r²SCAN+rVV10": 2.69, "HSE06-D3(BJ)": 2.78, "rev-vdW-DF2": 2.3, "ωB97M-V": 2.97}, {"member": "Me₂amd", "note": "[surface] + 3 H(Me₂amd) → [vacancy] + HfCl(Me₂amd)₃ + 3 HCl. It starts from a rebuilt surface, 0.76 eV below the prepared one in r²SCAN+rVV10, in which the Hf atom has already come out onto the surface, 3.2 Å from its site, and has 5 Cl and 1 O as neighbours. Some O and Cl have also changed sites. Around the vacancy, 1 of the surface's own O has changed site. That state's energy includes this, on which the methods can differ much. Its own record lists a doubt.", "r²SCAN+rVV10": 2.75, "HSE06-D3(BJ)": 3.07, "rev-vdW-DF2": 2.35, "RPBE": 1.64, "ωB97M-V": 2.81}, {"member": "NH₂", "note": "[surface] + 3 NH₃ → [vacancy] + HfCl(NH₂)₃ + 3 HCl. It starts from a rebuilt surface, 0.76 eV below the prepared one in r²SCAN+rVV10, in which the Hf atom has already come out onto the surface, 3.2 Å from its site, and has 5 Cl and 1 O as neighbours. Some O and Cl have also changed sites. Around the vacancy, 1 of the surface's own O has changed site. That state's energy includes this, on which the methods can differ much. Its own record lists a doubt.", "r²SCAN+rVV10": 5.27, "HSE06-D3(BJ)": 5.49, "rev-vdW-DF2": 4.67, "RPBE": 2.91, "ωB97M-V": 5.36}, {"member": "NMe₂", "note": "[surface] + 3 HNMe₂ → [vacancy] + HfCl(NMe₂)₃ + 3 HCl. It starts from a rebuilt surface, 0.76 eV below the prepared one in r²SCAN+rVV10, in which the Hf atom has already come out onto the surface, 3.2 Å from its site, and has 5 Cl and 1 O as neighbours. Some O and Cl have also changed sites. Around the vacancy, 1 of the surface's own O has changed site. That state's energy includes this, on which the methods can differ much. Its own record lists a doubt.", "r²SCAN+rVV10": 4.93, "HSE06-D3(BJ)": 5.21, "rev-vdW-DF2": 4.32, "RPBE": 2.96, "ωB97M-V": 5.15}, {"member": "OCH₃", "note": "[surface] + 3 CH₃OH → [vacancy] + HfCl(OCH₃)₃ + 3 HCl. It starts from a rebuilt surface, 0.76 eV below the prepared one in r²SCAN+rVV10, in which the Hf atom has already come out onto the surface, 3.2 Å from its site, and has 5 Cl and 1 O as neighbours. Some O and Cl have also changed sites. Around the vacancy, 1 of the surface's own O has changed site. That state's energy includes this, on which the methods can differ much. Its own record lists a doubt.", "r²SCAN+rVV10": 2.89, "HSE06-D3(BJ)": 3.21, "rev-vdW-DF2": 2.33, "RPBE": 0.7, "ωB97M-V": 3.05}, {"member": "OH", "note": "[surface] + 3 H₂O → [vacancy] + HfCl(OH)₃ + 3 HCl. It starts from a rebuilt surface, 0.76 eV below the prepared one in r²SCAN+rVV10, in which the Hf atom has already come out onto the surface, 3.2 Å from its site, and has 5 Cl and 1 O as neighbours. Some O and Cl have also changed sites. Around the vacancy, 1 of the surface's own O has changed site. That state's energy includes this, on which the methods can differ much. Its own record lists a doubt.", "r²SCAN+rVV10": 3.24, "HSE06-D3(BJ)": 3.59, "rev-vdW-DF2": 2.71, "ωB97M-V": 3.37}, {"member": "OiPr", "note": "[surface] + 3 iPrOH → [vacancy] + HfCl(OiPr)₃ + 3 HCl. It starts from a rebuilt surface, 0.76 eV below the prepared one in r²SCAN+rVV10, in which the Hf atom has already come out onto the surface, 3.2 Å from its site, and has 5 Cl and 1 O as neighbours. Some O and Cl have also changed sites. Around the vacancy, 1 of the surface's own O has changed site. That state's energy includes this, on which the methods can differ much. Its own record lists a doubt.", "r²SCAN+rVV10": 2.8, "HSE06-D3(BJ)": 3.08, "rev-vdW-DF2": 2.25, "ωB97M-V": 2.94}, {"member": "SCH₃", "note": "[surface] + 3 CH₃SH → [vacancy] + HfCl(SCH₃)₃ + 3 HCl. It starts from a rebuilt surface, 0.76 eV below the prepared one in r²SCAN+rVV10, in which the Hf atom has already come out onto the surface, 3.2 Å from its site, and has 5 Cl and 1 O as neighbours. Some O and Cl have also changed sites. Around the vacancy, 1 of the surface's own O has changed site. That state's energy includes this, on which the methods can differ much. Its own record lists a doubt.", "r²SCAN+rVV10": 4.31, "HSE06-D3(BJ)": 4.5, "rev-vdW-DF2": 3.81, "RPBE": 2.23, "ωB97M-V": 4.64}, {"member": "acac", "note": "[surface] + 3 Hacac → [vacancy] + HfCl(acac)₃ + 3 HCl. It starts from a rebuilt surface, 0.76 eV below the prepared one in r²SCAN+rVV10, in which the Hf atom has already come out onto the surface, 3.2 Å from its site, and has 5 Cl and 1 O as neighbours. Some O and Cl have also changed sites. Around the vacancy, 1 of the surface's own O has changed site. That state's energy includes this, on which the methods can differ much. Its own record lists a doubt.", "r²SCAN+rVV10": 1.37, "HSE06-D3(BJ)": 1.86, "rev-vdW-DF2": 1.2, "ωB97M-V": 1.32}, {"member": "acnac", "note": "[surface] + 3 Hacnac → [vacancy] + HfCl(acnac)₃ + 3 HCl. It starts from a rebuilt surface, 0.76 eV below the prepared one in r²SCAN+rVV10, in which the Hf atom has already come out onto the surface, 3.2 Å from its site, and has 5 Cl and 1 O as neighbours. Some O and Cl have also changed sites. Around the vacancy, 1 of the surface's own O has changed site. That state's energy includes this, on which the methods can differ much. Its own record lists a doubt.", "HSE06-D3(BJ)": 2.28, "rev-vdW-DF2": 1.63, "ωB97M-V": 1.86}, {"member": "dmae", "note": "[surface] + 3 Hdmae → [vacancy] + HfCl(dmae)₃ + 3 HCl. It starts from a rebuilt surface, 0.76 eV below the prepared one in r²SCAN+rVV10, in which the Hf atom has already come out onto the surface, 3.2 Å from its site, and has 5 Cl and 1 O as neighbours. Some O and Cl have also changed sites. Around the vacancy, 1 of the surface's own O has changed site. That state's energy includes this, on which the methods can differ much. Its own record lists a doubt.", "r²SCAN+rVV10": 1.65, "HSE06-D3(BJ)": 2.22, "rev-vdW-DF2": 1.37, "RPBE": 1.13, "ωB97M-V": 1.69}, {"member": "hfac", "note": "[surface] + 3 Hhfac → [vacancy] + HfCl(hfac)₃ + 3 HCl. It starts from a rebuilt surface, 0.76 eV below the prepared one in r²SCAN+rVV10, in which the Hf atom has already come out onto the surface, 3.2 Å from its site, and has 5 Cl and 1 O as neighbours. Some O and Cl have also changed sites. Around the vacancy, 1 of the surface's own O has changed site. That state's energy includes this, on which the methods can differ much. Its own record lists a doubt.", "r²SCAN+rVV10": 1.21, "HSE06-D3(BJ)": 1.76, "rev-vdW-DF2": 1.04, "ωB97M-V": 1.27}, {"member": "tfac", "note": "[surface] + 3 Htfac → [vacancy] + HfCl(tfac)₃ + 3 HCl. It starts from a rebuilt surface, 0.76 eV below the prepared one in r²SCAN+rVV10, in which the Hf atom has already come out onto the surface, 3.2 Å from its site, and has 5 Cl and 1 O as neighbours. Some O and Cl have also changed sites. Around the vacancy, 1 of the surface's own O has changed site. That state's energy includes this, on which the methods can differ much. Its own record lists a doubt.", "r²SCAN+rVV10": 1.31, "HSE06-D3(BJ)": 1.8, "rev-vdW-DF2": 1.14, "RPBE": 0.3, "ωB97M-V": 1.24}]}]}